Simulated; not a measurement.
{"formula": "Cu2ZrSe2S", "space_group": "C2/m", "property": "spin–orbit splittings at the band edges", "method": {"name": "r²SCAN with spin–orbit coupling", "program": "dft", "known_error": "In our tests on 11 semiconductors with no atom heavier than tellurium, r²SCAN's split-off energies were typically 5% under the measured ones (in Carrier and Wei, arXiv:cond-mat/0403409), while its gaps are usually too narrow, and its spin splittings have had only one test against measurement (Sakano et al., arXiv:1205.3005)."}, "notes": ["The bands, and so the gap, were made self-consistent with spin–orbit coupling, with no atom moved.", "The crystal has an inversion, which with time reversal keeps every level twofold, so no band's spins are split.", "Coordinates of k are in the reciprocal axes of the conventional cell.", "The remaining notes are on the crystal's structure and ground state.", "r²SCAN puts Cu's and Ag's filled d levels too high, so such a compound's gap is typically 0.6 to 1.1 eV too narrow, and can close."], "caution": "The crystal's structure or ground state is in some doubt; see the notes after the results.", "structure": {"cell": {"a": 18.83, "b": 3.823, "c": 6.711, "beta": 95.68}, "sites": [["Cu", "4i", 0.0449, 0, 0.1607], ["Cu", "4i", 0.293, 0, 0.5378], ["Zr", "4i", 0.3465, 0, 0.9504], ["Se", "4i", 0.0867, 0, 0.8302], ["Se", "4i", 0.4175, 0, 0.6396], ["S", "4i", 0.2434, 0, 0.2198]], "relaxed_in": "r²SCAN", "starting_structure": "a calculated one from the Open Quantum Materials Database"}, "values": {"r²SCAN_gap_without_the_coupling_eV": 0.4, "r²SCAN_gap_with_the_coupling_eV": 0.4, "valence_top_at": "zone-boundary point k = (1, 0, 0)", "conduction_bottom_at": "zone-boundary point k = (0, 0, 0.5)", "valence_spin_splitting_meV": 0, "valence_spin_splitting_coefficient_α_eV_Å": 0, "conduction_spin_splitting_meV": 0, "conduction_spin_splitting_coefficient_α_eV_Å": 0}, "ground_state": {"method": "r²SCAN", "program": "dft", "energy_above_hull_meV_per_atom": 17, "magnetic_order": "none"}, "notes_on_the_results": {"notes": ["Without the coupling, neither edge is a threefold level that lies clear of the other bands, so no split-off energy is given.", "The remaining notes are on the crystal's structure and ground state.", "The crystal lies 17 meV per atom above another structure of this formula, one from OQMD in space group C2/m too but with its atoms arranged differently."]}, "run_times": {"this_property": ["r²SCAN+SOC single point with band energies (12 atoms, 60 k-points, with a search for the band edges over many further k-points): 17 s on 16 vCPUs (AMD EPYC)."]}}